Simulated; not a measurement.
{"formula": "ThAu2Si2", "space_group": "I4/mmm", "property": "Mössbauer parameters", "of": {"nucleus": "197Au"}, "method": {"name": "r²SCAN", "program": "dft", "known_error": "Those of linear gold(I) were 11 to 38% too small, and those of square-planar gold(III) up to 1.9 mm/s off, most of all where the measured one is near zero."}, "notes": ["Spin–orbit coupling is left out, which can move the gradients at and beside Th and Au. In our tests it moved some heavy elements' by next to nothing, and Bi's in Bi₂Se₃ by over half.", "The line was fitted to shifts from −1.47 to +2.45 mm/s, so one outside that range may be further off."], "structure": {"cell": {"a": 4.355, "c": 10.098}, "sites": [["Th", "2a", 0, 0, 0], ["Au", "4d", 0, 0.5, 0.25], ["Si", "4e", 0, 0, 0.3855]], "relaxed_in": "r²SCAN", "starting_structure": "a calculated one from the Materials Project"}, "values": {"sites": {"Au": {"isomer_shift_mm_per_s": null, "quadrupole_splitting_mm_per_s": -1.54, "Vzz_1e21_V_per_m2": -14.5, "asymmetry": 0, "Vzz_axis": "along c"}}}, "ground_state": {"method": "r²SCAN", "program": "dft", "energy_above_hull_meV_per_atom": 2, "magnetic_order": "none"}, "notes_on_the_results": {"notes": ["The parameters are for atoms at rest. Velocities are for the γ ray of 77.3 keV. The splitting has the sign of eQVzz, for the ground level's tabulated quadrupole moment Q of +547 mb (Stone, IAEA, INDC(NDS)-0833, 2021).", "At Au the isomer shift comes out as +2.61 mm/s.", "By Löwdin's projections in the DFT code, Au's d orbitals hold 9.56 electrons, and dxy + dx²−y² − (dxz + dyz)/2 − dz² is +0.04, with z along the axis of Vzz. These counts move charge from anions to cations, so they compare only between sites with like neighbours, and to about 0.03 electron. A positive imbalance makes Vzz more positive, but uneven p orbitals, which aren't counted, often outweigh it.", "The isomer shift is against a source in Pt, from the density at the nucleus by a straight line that is fitted to the measured shifts of 12 sites. It misses those by nearly a fifth of their range, so the shift isn't given as a value."]}, "run_times": {"this_property": ["r²SCAN single point with electric field gradients (5 atoms, 4,096 k-points): 40 s on 4 vCPUs (Intel Xeon).", "r²SCAN single point with electric field gradients on a coarser k-mesh as a check (5 atoms, 2,025 k-points): 19 s on 4 vCPUs (Intel Xeon).", "r²SCAN single point (5 atoms, 972 k-points): 11 s on 4 vCPUs (AMD EPYC).", "Together these used 4.7 vCPU-minutes."]}}